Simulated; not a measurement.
{"material": "amorphous Fe₇₁B₂₁Si₈", "nominal_atomic_percent": {"B": 21.0, "Fe": 71.0, "Si": 8.0}, "how_its_cells_were_made": "The learned potential PET-OMat-S 1.0 cooled 4 melts of about 100 atoms (starting temperature 2500 to 2700 K) at 69 to 74 K/ps, with its pressure corrected to DFT's, to 45% of their starting temperature, and then to 300 K in a few ps. VASP, in r²SCAN at one k-point, with collinear spin from a ferromagnetic start, then relaxed each glass's atoms and volume at 0 K. So fast a quench leaves more disorder than a real glass has, and the composition may really crystallise or unmix.", "cell": "Number 4 of 4. One cell's values scatter about the glass's.", "atoms_in_the_cell": {"B": 22, "Fe": 73, "Si": 8}, "structure": {"method": "A learned potential's quench, relaxed in r²SCAN by VASP.", "cubic_cell_side_angstrom": 10.233, "positions_angstrom": {"B": [[7.39, 2.62, 7.82], [3.66, 0.45, 7.87], [0.97, 0.1, 10.04], [6.52, 0.22, 3.83], [5.25, 8.34, 0.35], [4.51, 3.6, 7.03], [1.64, 8.78, 0.37], [2.23, 6.11, 8.64], [3.54, 0.05, 3.12], [3.07, 2.89, 10.22], [2.84, 3.08, 6.11], [0.2, 1.49, 7.7], [8.0, 3.28, 5.1], [1.78, 6.37, 3.65], [6.96, 7.79, 2.76], [0.43, 8.84, 9.07], [5.01, 9.97, 6.98], [7.79, 6.78, 4.03], [6.63, 3.12, 4.04], [0.25, 3.7, 2.82], [8.01, 10.01, 0.19], [0.02, 9.63, 2.87]], "Fe": [[3.55, 9.19, 1.13], [1.23, 7.87, 2.21], [7.45, 1.64, 9.61], [7.13, 5.07, 4.77], [0.85, 6.99, 9.87], [9.42, 0.24, 8.87], [2.57, 1.86, 4.29], [6.77, 1.77, 2.07], [0.88, 7.83, 4.8], [2.04, 1.11, 6.87], [4.5, 4.13, 4.95], [8.17, 5.66, 9.66], [5.75, 4.22, 2.56], [5.55, 6.87, 4.21], [3.62, 5.72, 3.07], [8.06, 1.46, 4.29], [9.06, 7.93, 3.0], [5.24, 2.8, 0.05], [5.9, 6.94, 9.07], [4.1, 4.86, 8.89], [4.04, 1.51, 1.73], [0.05, 1.59, 3.15], [7.56, 5.79, 2.17], [9.36, 9.74, 4.72], [3.67, 4.52, 1.02], [8.01, 9.94, 2.38], [1.67, 0.24, 1.86], [6.61, 0.4, 5.95], [0.86, 3.28, 6.97], [4.62, 9.1, 8.82], [7.3, 8.12, 0.73], [5.75, 8.04, 6.55], [3.01, 9.08, 6.41], [1.21, 7.37, 7.27], [5.5, 9.34, 2.49], [4.73, 9.56, 4.81], [6.51, 4.24, 8.5], [1.7, 4.43, 9.63], [3.19, 6.65, 5.36], [9.91, 5.7, 3.46], [1.72, 2.85, 1.64], [7.6, 3.62, 0.64], [8.43, 4.28, 6.85], [0.34, 9.58, 6.88], [9.27, 3.12, 8.85], [8.77, 7.97, 8.9], [10.19, 5.46, 8.2], [9.46, 1.47, 0.91], [3.2, 0.84, 9.85], [5.54, 1.54, 8.18], [5.24, 6.9, 1.77], [2.35, 9.1, 8.72], [8.41, 3.58, 2.9], [5.16, 1.69, 3.9], [9.8, 9.11, 0.83], [2.61, 4.95, 6.96], [6.91, 9.64, 8.54], [1.71, 9.94, 4.32], [3.24, 8.18, 3.43], [3.29, 6.99, 0.1], [5.77, 0.21, 0.34], [7.2, 8.69, 4.62], [3.77, 7.11, 7.74], [3.17, 2.67, 8.21], [5.39, 5.52, 6.66], [1.86, 4.28, 4.29], [8.61, 1.53, 6.75], [4.25, 1.57, 6.12], [8.98, 7.1, 5.75], [1.1, 2.06, 9.55], [9.91, 4.34, 0.85], [9.9, 3.51, 4.83], [6.31, 2.92, 6.13]], "Si": [[1.6, 5.55, 1.6], [9.39, 6.77, 1.09], [0.53, 5.55, 5.82], [8.27, 9.13, 6.77], [7.52, 6.39, 7.44], [5.86, 5.18, 0.37], [0.32, 1.36, 5.43], [3.62, 3.39, 2.97]]}}, "density": {"method": "The volume that VASP's r²SCAN gave after the learned potential's quench.", "known_error": "Against 31 measured amorphous metals it was 3% high on average, and its root-mean-square error in a change was 9%.", "g_per_cm3": 7.03}}